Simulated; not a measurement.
{"formula": "CdPaPuO6", "space_group": "P4_2nm", "property": "relaxed structure and formation energy", "method": {"name": "r²SCAN", "program": "dft", "known_error": "On compounds of Pa to Cm in our tests, with or without rVV10, it missed over 50 measured formation enthalpies by 0.07 to 0.08 eV per atom and 147 volumes by 2.2% on average."}, "notes": ["A learned potential took the relaxation's first steps, and DFT finished it. No distortion of lower symmetry was looked for, except any that an order of spins or orbitals brings, so the crystal may be unstable against one.", "The values with spin–orbit coupling rest on a further run, with no atom moved and the spins started along c. All the others leave it out. With Pa to Cm we haven't tested the coupling's effect on the formation energy against measurement, and it can differ much between functionals and between programs.", "The hull is built from a list of measured and predicted phases of these elements, in the same method. Most of those were relaxed by a learned potential and then loosely by DFT, which in a few left the potential's cell as it was.", "In our tests the cohesive energies of Th to Cm missed by up to 1 eV per atom.", "The density takes Pu's mass number as 244.", "A label such as O1 counts that element's sites, in the structure's order.", "Our list of phases has no other structure of this formula, so none was compared.", "Few compounds of Pa have been made, so a missing competing phase is likelier than usual.", "A partly filled 5f shell has several states in r²SCAN, and a calculation can end in one that is up to 0.1 eV per atom above the lowest, with another gap and another ranking of the magnetic orders.", "The moments on plutonium are the spins alone, without the orbital moment, which opposes the spin and is usually as large or larger. The real moments on plutonium, and their order, may be quite different, or they may vanish.", "Protactinium and plutonium have no stable isotopes, so this crystal is radioactive.", "Its gap is called direct or indirect in the zone of the magnetic cell, which is twice as large as the crystal's primitive cell and folds its bands. r²SCAN puts the filled 5f levels of plutonium too high and the empty ones too low, so the real gap may be much wider than r²SCAN's, as it was by 1.5 to 2 eV in our tests of three dioxides.", "r²SCAN can choose the wrong magnetic order, or give one to a crystal that really has none."], "caution": "Some of these results are doubtful; see the notes after them.", "structure": {"cell": {"a": 5.067, "c": 10.416}, "sites": [["Cd", "2a", 0, 0, 0], ["Pa", "2a", 0, 0, 0.3322], ["Pu", "2a", 0, 0, 0.6676], ["O", "4c", 0.1802, 0.1802, 0.5024], ["O", "4c", 0.1986, 0.1986, 0.8231], ["O", "4c", 0.2034, 0.2034, 0.1752]], "relaxed_in": "r²SCAN", "before_relaxation": {"source": "a calculated one from the Alexandria database", "space_group": "P4_2nm", "cell": {"a": 5.143, "c": 10.382}, "sites": [["Cd", "2a", 0, 0, 0], ["Pa", "2a", 0, 0, 0.3309], ["Pu", "2a", 0, 0, 0.6685], ["O", "4c", 0.1779, 0.1779, 0.5027], ["O", "4c", 0.1992, 0.1992, 0.8217], ["O", "4c", 0.2039, 0.2039, 0.1766]]}}, "values": {"formation_energy_eV_per_atom": -2.934, "energy_above_hull_meV_per_atom": 66, "cohesive_energy_eV_per_atom": 6.02, "band_gap_eV": 1.32, "gap_is_direct": false, "least_direct_gap_eV": 1.34, "density_g_per_cm3": 8.49, "volume_Å3_per_atom": 14.86, "magnetic_order": "antiferromagnetic", "kind_of_order_is_decided_in_this_method": false, "net_moment_μB_per_formula_unit": 0.0, "formation_energy_with_spin_orbit_eV_per_atom": -2.986, "band_gap_with_spin_orbit_eV": 1.3, "dimensions_of_bonding": 3, "is_polar": true, "nearest_neighbours_Å": {"Pu–O": 2.13, "Pa–O": 2.16, "Cd–O": 2.29}, "neighbours": {"Cd": "6 O (2 at 2.29, 2 at 2.33 and 2 at 2.34 Å) [CdO₆ octahedron, angles 75 to 104°]", "Pa": "6 O (2 at 2.16 and 4 at 2.19 Å) [PaO₆ octahedron, angles 72 to 102°]", "Pu": "6 O (2 at 2.13, 2 at 2.15 and 2 at 2.16 Å) [PuO₆ octahedron, angles 74 to 102°]", "O1": "1 Pu at 2.15 Å, 1 Pa at 2.19 Å and 1 Cd at 2.29 Å", "O2": "1 Pu at 2.16 Å, 1 Pa at 2.16 Å and 1 Cd at 2.33 Å", "O3": "1 Pu at 2.13 Å, 1 Pa at 2.19 Å and 1 Cd at 2.34 Å"}, "shortest_distances_of_other_pairs_Å": {"Cd–Pa": 3.46, "Cd–Pu": 3.46, "Pa–Pu": 3.49}, "lowest_mixture_of_other_formulas": [{"formula": "CdPa2O6", "space_group": "Immm", "share_of_atoms": 0.5, "formation_energy_eV_per_atom": -3.33, "structure_is_by_analogy": true}, {"formula": "CdPuO4", "space_group": "Cmmm", "share_of_atoms": 0.333, "formation_energy_eV_per_atom": -2.216, "structure_is_by_analogy": true}, {"formula": "PuO2", "space_group": "Fm-3m", "share_of_atoms": 0.167, "formation_energy_eV_per_atom": -3.581, "structure_is_from": "the Materials Project"}], "energy_above_that_mixture_meV_per_atom": 66}, "notes_on_the_results": {"notes": ["Through its 6 O, Cd shares edges with 1 Pa and 1 Pu, and corners with 4 Pa and 4 Pu. Through its 6 O, Pa shares edges with 1 Cd and 1 Pu, and corners with 4 Cd and 4 Pu. Through its 6 O, Pu shares edges with 1 Cd and 1 Pa, and corners with 4 Cd and 4 Pa.", "The formation energy is relative to hcp Cd, tetragonal Pa, distorted δ-Pu (not its usual form, antiferromagnetic in r²SCAN, unlike the real metal) and O₂ molecules.", "Its orders lie further apart than couplings of spins could put them, mostly by their fillings of the 5f orbitals, so the order is in doubt."]}, "run_times": {"relaxation_and_ground_state": ["The learned potential PET-OMat, first guess at the structure, which DFT may not use (18 atoms): 7 s on 4 vCPUs (AMD EPYC).", "r²SCAN single point, 7 runs (18 atoms): from 32 s (75 k-points, light settings) to 3.2 min (144 k-points, spin-polarised) on 4 vCPUs (Intel Xeon), summing to 12 min.", "r²SCAN single point, 14 runs (spin-polarised): from 33 s (36 atoms, 32 k-points, light settings) to 18 min (36 atoms, 72 k-points) on 16 vCPUs (Intel Xeon), summing to 42 min.", "r²SCAN relaxation, 2 runs (spin-polarised): 6.8 min (18 atoms, 64 k-points, 9 steps) and 12 min (36 atoms, 24 k-points, 8 steps) on 16 vCPUs (Intel Xeon).", "r²SCAN single point with band energies, 3 runs (36 atoms, spin-polarised): from 4.0 min (72 k-points, bands at 22 k-points) to 6.1 min (12 k-points, bands at 13 k-points) on 16 vCPUs, summing to 15 min.", "r²SCAN+SOC single point with band energies (36 atoms, 12 k-points, bands at 13 k-points): 18 min on 16 vCPUs (AMD EPYC).", "Together these used 26 vCPU-hours."]}}